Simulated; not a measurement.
{"formula": "C8H6ClNO", "space_group": "P2_1/c", "property": "spin–orbit splittings at the band edges", "method": {"name": "r²SCAN with spin–orbit coupling", "program": "dft", "known_error": "In our tests on 11 semiconductors with no atom heavier than tellurium, r²SCAN's split-off energies were typically 5% under the measured ones (in Carrier and Wei, arXiv:cond-mat/0403409), while its gaps are usually too narrow, and its spin splittings have had only one test against measurement (Sakano et al., arXiv:1205.3005)."}, "notes": ["The bands, and so the gap, were made self-consistent with spin–orbit coupling, with no atom moved.", "The crystal has an inversion, which with time reversal keeps every level twofold, so no band's spins are split.", "Coordinates of k are in the reciprocal axes of the conventional cell.", "The remaining notes are on the crystal's structure and ground state.", "In a crystal of molecules, the gap in r²SCAN+rVV10 was typically 35 to 45% narrower than by G₀W₀ in our tests."], "caution": "The crystal's structure or ground state is in some doubt; see the notes after the results.", "structure": {"cell": {"a": 3.97, "b": 12.295, "c": 14.463, "beta": 91.89}, "sites": [["C", "4e", 0.0143, 0.1018, 0.1505], ["C", "4e", 0.0772, 0.5468, 0.2708], ["C", "4e", 0.0784, 0.7099, 0.3674], ["C", "4e", 0.0602, 0.2417, 0.0414], ["C", "4e", 0.2582, 0.6065, 0.2074], ["C", "4e", 0.2637, 0.7344, 0.8036], ["C", "4e", 0.2469, 0.14, 0.0127], ["C", "4e", 0.3525, 0.714, 0.2217], ["H", "4e", -0.0109, 0.5374, 0.7414], ["H", "4e", 0.1331, 0.7388, 0.0118], ["H", "4e", 0.233, 0.189, 0.5449], ["H", "4e", 0.3267, -0.0108, 0.0763], ["H", "4e", 0.3437, 0.6512, 0.8166], ["H", "4e", 0.4964, 0.7565, 0.1707], ["O", "4e", 0.41, 0.1276, 0.9426], ["N", "4e", 0.2035, 0.0628, 0.0784], ["Cl", "4e", 0.3758, 0.542, 0.1059]], "relaxed_in": "r²SCAN+rVV10", "starting_structure": "a measured one from the Crystallography Open Database"}, "values": {"r²SCAN_gap_without_the_coupling_eV": 3.44, "r²SCAN_gap_with_the_coupling_eV": 3.44, "valence_top_at": "zone-boundary point k = (0.5, 0, 0)", "conduction_bottom_at": "zone-boundary point k = (0.5, 0, 0)", "valence_spin_splitting_meV": 0, "valence_spin_splitting_coefficient_α_eV_Å": 0, "conduction_spin_splitting_meV": 0, "conduction_spin_splitting_coefficient_α_eV_Å": 0}, "ground_state": {"method": "r²SCAN+rVV10", "program": "dft", "energy_above_hull_meV_per_atom": 254, "magnetic_order": "none"}, "notes_on_the_results": {"notes": ["Without the coupling, neither edge is a threefold level that lies clear of the other bands, so no split-off energy is given.", "The remaining notes are on the crystal's structure and ground state.", "Its cell's a ends 7% shorter than in the measured structure from which it began. The calculation leaves out thermal and zero-point expansion."]}, "run_times": {"this_property": ["r²SCAN single point, 2 runs (68 atoms): 11 s (56 k-points) and 13 s (12 k-points) on 16 vCPUs.", "r²SCAN single point with band energies, 3 runs (68 atoms, 12 k-points): from 8 s (bands at 17 k-points) to 22 s (bands at 20 k-points) on 16 vCPUs, summing to 45 s.", "r²SCAN+SOC single point with band energies (68 atoms, 12 k-points, with a search for the band edges over many further k-points): 43 s on 16 vCPUs (AMD EPYC).", "Together these used 30 vCPU-minutes."]}}